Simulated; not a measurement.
{"formula": "AuOF", "space_group": "R-3", "property": "point defect", "of": {"defect": "interstitial Au"}, "method": {"name": "r²SCAN supercell at one k-point, searched from several starting structures in PBEsol, corrected for its size, and set against HSE06's band edges", "program": "VASP 6.6.1, with our DFT code for the band edges and the permittivity, and pydefect 0.10.1 for the correction"}, "notes": ["Charges from +3 to −1 were calculated, in a supercell of 72 atoms whose images lie 11.3 Å apart. There, at one mean-value k-point, away from Γ, VASP relaxed ten defect structures with PBEsol, and then, with r²SCAN, the best at each charge that the defect held. A relaxation stops, often at its first step in the second functional, once it is predicted to gain under 4 meV more in the first or 8 meV in the second, and that gain is counted. One that runs out of steps may have up to 50 meV left. The size correction (after Kumagai and Oba) uses a static permittivity of 4.9 to 5.1 by axis.", "The band edges are HSE06's, by our DFT code, 3.2 eV apart. Aligned by the mean electrostatic potential, HSE06's valence-band top lies 0.87 eV below r²SCAN's, and its conduction-band bottom 0.53 eV above r²SCAN's, whose gap is 1.83 eV with the supercell's settings. These values leave out spin–orbit coupling, which narrows the ground state's gap by 0.03 eV. Unless it is said below, a deep level stays put while those edges move, so its depth changes by that edge's shift.", "Only its likeliest places were calculated, so a lower one may have been missed. Only the nearest neighbours are listed, so longer bonds may be left out.", "The remaining notes are on the crystal's structure and ground state.", "In our tests on compounds of Rh, Ir, Pd, Pt or Au with oxygen or a halogen, the gap in r²SCAN was typically 30 to 50% narrower than HSE06's, which may itself be too wide."], "caution": "Some of these results are doubtful; see the notes after them.", "structure": {"cell": {"a": 13.35, "c": 6.239}, "sites": [["Au", "18f", 0.0537, 0.4658, 0.1795], ["O", "18f", 0.0054, 0.5837, 0.1201], ["F", "18f", 0.0725, 0.2136, 0.7899]], "relaxed_in": "r²SCAN", "starting_structure": "a guess, made by putting other elements into another crystal's structure, and relaxing or resizing it with learned potentials"}, "values": {"stable_charges": null, "transition_levels": null, "formation_energy_with_fermi_level_at_valence_band_top_eV": null, "formation_energy_with_fermi_level_in_mid_gap_eV": null}, "ground_state": {"method": "r²SCAN", "program": "our DFT code", "energy_above_hull_meV_per_atom": 0, "magnetic_order": "none"}, "notes_on_the_results": {"notes": ["The defect's levels aren't settled, since at a charge of +3 a run didn't finish or didn't settle.", "The study goes on without counting those runs of the defect, so none of the numbers below is settled. That leaves no calculated state at a charge of +3, though one there may be stable. It may lie far lower, so any formation energy below may be far too high, and any charge beyond those that were calculated is a guess. As the Fermi level rises through the gap, the defect's charge goes from +1 to 0. (+1/0) lies 2.21 eV above the valence-band top and 1.01 eV below the conduction-band bottom: its electron traps itself on a single Au (one with 1 F and 3 O neighbours). That comes from the closed shell's own orbital, counted from the band edge, which avoids the self-interaction that spreads such a carrier. This level moves with that edge, so HSE06's shift is no part of its depth. In our tests an electron that spreads this far over its neighbours came out up to 1 eV deeper than in HSE06, where that charge often wasn't stable.", "At a charge of +1, it has 6 F at 2.49 to 2.61 Å. At a charge of 0 the defect has the trapped electron. 28% of its orbital is on one Au, with 19% in all on two more Au and 15% in all on two O, up to 4.4 Å away. The first Au's 3 bonds to O, of 1.99 to 2.02 Å, lengthen by between 0.04 and 0.09 Å, and its bond to F, of 2.00 Å, lengthens by 0.16 Å.", "Formation energy, not settled: 0.81 eV with the Fermi level in mid-gap (−0.80 eV at the valence-band top and 1.41 eV at the conduction-band bottom), with a chemical potential, counted from the element at 0 K, of 0.00 eV for Au, in equilibrium with elemental Au and solid Au₃F₈ from the Materials Project. By these energies the crystal can't form from F₂ and O₂ at 1000 K and 1 bar (−1.09 eV for F and −1.10 eV for O), so the growth that needs the least of those gases is taken, whether or not it is the best. Where the energy is below zero, the defect would form until it had moved the Fermi level.", "At a charge of 0 the defect can capture a hole from the valence-band top, which frees 2.21 eV. Its luminescence isn't settled, since its levels aren't, so these numbers are only for information. The atoms then move, by 4.8 amu^½ Å in mass-weighted distance, and give 0.36 eV to phonons, so the emission peaks at 1.86 eV. Of that relaxation, 0.07 eV is the correction for the cell's size, mostly for the ions' polarisation beyond it. The motion and its forces are only those within the cell. By the forces that set off that motion, the phonons' mean energy is 34 meV, and so the Huang–Rhys factor is 10. That makes the band 0.26 eV wide at half its height in the cold, and 0.34 eV at 300 K. The two states' parabolas cross 2.4 eV up, which is the classical barrier to capture without light. Any error in HSE06's gap passes into these energies.", "At a charge of +3 at least one starting structure didn't settle, or rearranged the whole cell, and is left out. Where Au has a partly filled d or f shell, its levels are less sure, since r²SCAN misplaces such a shell."], "on_the_method": {"known_error": "This sort of defect wasn't checked systematically, but donors' levels deeper than 0.1 eV were 0.4 eV from measured ones on average, and anion vacancies' 0.6 eV; formation energies were 0.5 eV off for Schottky and Frenkel pairs, nearly all in halides, and a like calculation of neutral oxygen vacancies was 0.8 eV off."}}, "run_times": {"this_property": ["Our DFT code, r²SCAN single point (18 atoms, 32 k-points): 9 s on 4 vCPUs (AMD EPYC).", "Our DFT code, HSE06 single point with band energies (18 atoms, 32 k-points, bands at 2 k-points): 71 s on 16 vCPUs (AMD EPYC).", "Our DFT code, r²SCAN single point with band energies (18 atoms, 80 k-points, bands at 4 k-points): 12 s on 4 vCPUs (AMD EPYC).", "Our DFT code, r²SCAN DFPT Γ-point phonons, permittivity and Born charges with their ground state (18 atoms, 54 k-points, further k-points of its own for the field's response): 44 s on 16 vCPUs (AMD EPYC).", "pydefect, finite-size charge corrections, 14 runs: 2 to 3 s each on 4 vCPUs (AMD EPYC), summing to 34 s.", "Its runs, timed or not, include those on the perfect crystal, and any on an element, but not those behind its hull of competing phases."]}}